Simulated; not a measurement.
{"formula": "Pd3SbP", "space_group": "P2_1/c", "property": "Mössbauer parameters", "of": {"nucleus": "121Sb"}, "method": {"name": "r²SCAN", "program": "dft", "known_error": "In our tests its isomer shifts missed 16 measured ones by 0.5 mm/s on average, and its quadrupole couplings missed 83 measured ones of various elements, three of them Sb's, by 10% in the median."}, "notes": ["The parameters are for atoms at rest. Velocities are for the γ ray of 37.13 keV. The coupling is eQVzz, for the ground level's tabulated quadrupole moment Q of −543 mb (Stone, IAEA, INDC(NDS)-0833, 2021).", "The isomer shift is against InSb, from the density at the nucleus by a straight line that is fitted to the measured shifts of 16 sites. In our tests that line put InSb itself at +0.47 mm/s, and not at zero. How well it ranks similar crystals hasn't been tested.", "Spin–orbit coupling is left out, which can move the gradients at and beside Sb. In our tests it moved some heavy elements' by next to nothing, and Bi's in Bi₂Se₃ by over half."], "structure": {"cell": {"a": 7.054, "b": 5.504, "c": 9.051, "beta": 101.74}, "sites": [["Pd", "4e", 0.0254, 0.1875, 0.3054], ["Pd", "4e", 0.231, 0.0339, 0.0758], ["Pd", "4e", 0.3627, 0.6837, 0.8905], ["Sb", "4e", 0.4136, 0.1972, 0.8391], ["P", "4e", 0.0494, 0.6907, 0.9509]], "relaxed_in": "r²SCAN", "starting_structure": "a calculated one from the Alexandria database"}, "values": {"sites": {"Sb": {"isomer_shift_mm_per_s": -0.93, "quadrupole_coupling_mm_per_s": 2.75, "Vzz_1e21_V_per_m2": -6.27, "asymmetry": 0.43, "Vzz_axis": "at 46° to its shortest bond (to Pd)"}}}, "ground_state": {"method": "r²SCAN", "program": "dft", "energy_above_hull_meV_per_atom": 77, "magnetic_order": "none"}, "notes_on_the_results": {"notes": ["By Löwdin's projections, Sb's valence shell holds 1.70 s and 3.31 p electrons, of which the p orbital along the axis of Vzz holds 1.14 electrons, and the two across it 1.09 each on average. These counts move charge from anions to cations, so they compare only between sites with like neighbours, and to about 0.03 electron. In our tests an imbalance of under 0.2 electron followed the gradient poorly. In a few test crystals an s electron was worth about −19 mm/s of shift, and a p electron +1."]}, "run_times": {"this_property": ["r²SCAN single point with electric field gradients, 2 runs (20 atoms): 28 s (252 k-points) and 46 s (560 k-points) on 16 vCPUs (Intel Xeon).", "r²SCAN single point (20 atoms, 252 k-points): 77 s on 16 vCPUs (Intel Xeon).", "Together these used 40 vCPU-minutes."]}}